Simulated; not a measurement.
{"formula": "Bi2Sn2Te5", "space_group": "P-3m1", "property": "plasma frequency and Fermi velocity", "method": {"name": "r²SCAN+rVV10", "program": "The DFT code and BoltzTraP2 26.3.1", "known_error": "In our tests on 28 metals, its plasma frequencies missed the measured ones by 13% in the median and were mostly too high, most of all in the magnets Fe and FeSn, at 1.7 and 2.6 times the measured."}, "notes": ["BoltzTraP2 interpolated the bands from 12821 irreducible k-points. The sums over the Fermi surface are at 300 K, without spin–orbit coupling. The plasma frequency is Drude's, unscreened. All electrons are taken to have one mean free path λ, which isn't calculated. Correlations that make electrons heavier are left out."], "caution": "Some of these results are doubtful; see the notes after them.", "values": {"plasma_frequency_eV": 0.7, "rms_fermi_velocity_1e5_m_per_s": 4.22, "resistivity_times_mean_free_path_1e-16_ohm_m2": 462, "lowest_plasma_frequency_eV": 0.44, "highest_plasma_frequency_eV": 0.79, "resistivity_times_mean_free_path_along_best_axis_1e-16_ohm_m2": 365, "resistivity_times_mean_free_path_along_worst_axis_1e-16_ohm_m2": 987}, "structure": {"cell": {"a": 4.399, "c": 18.204}, "sites": [["Bi", "2d", "1/3", "2/3", 0.1115], ["Sn", "2c", 0, 0, 0.334], ["Te", "1a", 0, 0, 0], ["Te", "2d", "1/3", "2/3", 0.4183], ["Te", "2d", "1/3", "2/3", 0.7936]], "relaxed_in": "r²SCAN+rVV10", "starting_structure": "a calculated one from the Alexandria database"}, "ground_state": {"method": "r²SCAN+rVV10", "program": "dft", "energy_above_hull_meV_per_atom": 27, "magnetic_order": "none"}, "notes_on_the_results": {"notes": ["The plasma frequency is 0.79 eV in the ab plane and 0.44 along c, with a root mean square of 0.70. On their own k-mesh, these sums have 0.035 states per eV and atom at the Fermi level.", "The resistivity times λ is 365 × 10⁻¹⁶ Ω m² in the ab plane and 987 along c, with a harmonic mean of 462.", "In this method it has few carriers, whose number rests on a slight overlap of the bands, so these figures are only rough.", "The remaining notes are on the crystal's structure and ground state.", "Another structure of this formula, one from OQMD in space group P-3m1 too but with its atoms arranged differently, lies 24 meV per atom below the crystal.", "The ground state's bands, in r²SCAN+rVV10, touch or overlap only slightly, and that functional can close a real gap."]}, "run_times": {"this_property": ["r²SCAN+rVV10 single point with band energies (9 atoms, 98 k-points, bands at 38 k-points): 17 s on 4 vCPUs (AMD EPYC).", "r²SCAN+rVV10 single point with band energies, 18 runs (9 atoms, 98 k-points): from 11 s (bands at 100 k-points) to 78 s (bands at 1,831 k-points) on 16 vCPUs (AMD EPYC), summing to 13 min.", "BoltzTraP2, band interpolation and Boltzmann transport, 4 runs (9 atoms, 4 bands): from 2 s (38 irreducible k-points) to 9 s (1,286 irreducible k-points) on 4 vCPUs (Intel Xeon), summing to 17 s.", "BoltzTraP2, band interpolation and Boltzmann transport, 2 runs (9 atoms, 4 bands): 62 s (4,197 irreducible k-points) and 15 min (12,821 irreducible k-points) on 32 vCPUs.", "Together these used 12 vCPU-hours."]}}